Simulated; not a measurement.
{"formula": "Gd2ReC2", "space_group": "Pnma", "property": "electric field gradients and quadrupole couplings", "method": {"name": "r²SCAN", "program": "dft", "known_error": "In our tests on 74 crystals, none a known magnet or with a U, 83 quadrupole couplings lay typically 10% from the measured ones, but small ones can be far off, and in four salts with nearly degenerate d orbitals Fe's Mössbauer splittings were mostly 1.6 to 3 times too large."}, "notes": ["The gradients are for atoms at rest. Vzz is the tensor's principal value of largest size. A coupling is the size of eQVzz/h, for the isotope's tabulated quadrupole moment Q (Stone, IAEA, INDC(NDS)-0833, 2021). A site's number counts its element's sites in the structure's order. The gradients are calculated with harder PAW data than usual, which can change the gradients at elements other than Re by about a tenth.", "Spin–orbit coupling is left out, which can move the gradients at and beside Gd and Re. In our tests it moved some heavy elements' by next to nothing, and Bi's in Bi₂Se₃ by over half.", "The gradient at Gd1 and Gd2 is less sure than the known error says: in our tests on three metals, Gd's was 0.4 to 1.6 times the measured one.", "The gradients are those of the magnetic state, whose order, uneven filling of the orbitals or slight distortion can give a site a gradient or an asymmetry that the structure's symmetry forbids. Where it makes a site's atoms differ, the largest is given. An NQR line leaves out the hyperfine field of that order, which would split it.", "The remaining notes are on the crystal's structure and ground state.", "r²SCAN can choose the wrong magnetic order in a metal."], "caution": "Some of these results are doubtful; see the notes after them.", "values": {"sites": {"Gd1": {"Vzz_1e21_V_per_m2": 18.1, "asymmetry": 0.75, "isotope": "155Gd", "quadrupole_coupling_size_MHz": 556, "highest_NQR_line_MHz": 303}, "Gd2": {"Vzz_1e21_V_per_m2": 8.79, "asymmetry": 0.3, "isotope": "155Gd", "quadrupole_coupling_size_MHz": 270, "highest_NQR_line_MHz": 137}, "Re": {"Vzz_1e21_V_per_m2": -44.0, "asymmetry": 0.81, "Vzz_axis": "at 23° to its shortest bond (to C)", "isotope": "187Re", "quadrupole_coupling_size_MHz": 2066, "highest_NQR_line_MHz": 564}, "C1": {"Vzz_1e21_V_per_m2": -2.62, "asymmetry": 0.46}, "C2": {"Vzz_1e21_V_per_m2": -2.96, "asymmetry": 0.78}}}, "structure": {"cell": {"a": 6.6, "b": 5.206, "c": 9.922}, "sites": [["Gd", "4c", 0.0299, 0.25, 0.2142], ["Gd", "4c", 0.184, 0.25, 0.5524], ["Re", "4c", 0.2252, 0.25, 0.8628], ["C", "4c", 0.3186, 0.25, 0.0446], ["C", "4c", 0.4585, 0.25, 0.7411]], "relaxed_in": "r²SCAN", "starting_structure": "a calculated one from the Materials Project"}, "ground_state": {"method": "r²SCAN", "program": "dft", "energy_above_hull_meV_per_atom": 0, "magnetic_order": "antiferromagnetic"}, "notes_on_the_results": {"notes": ["By Löwdin's projections, Re's d orbitals hold 5.70 electrons, and dxy + dx²−y² − (dxz + dyz)/2 − dz² is +0.25, with z along the axis of Vzz. These counts move charge from anions to cations, so they compare only between sites with like neighbours, and to about 0.03 electron. A positive imbalance makes Vzz more positive, but uneven p orbitals, which aren't counted, often outweigh it.", "At Gd1, Gd2, C1 and C2, a coarser mesh of k-points may change the gradient by up to a quarter, or by 0.04 × 10²¹ V/m² where it is small.", "Where the asymmetry is near 1, Vzz's sign and axis say little."]}, "run_times": {"this_property": ["r²SCAN single point with electric field gradients, 2 runs (20 atoms, spin-polarised, 800 eV cutoff): 5.7 min (280 k-points) and 17 min (560 k-points) on 16 vCPUs.", "r²SCAN single point (20 atoms, 280 k-points, spin-polarised): 3.4 min on 16 vCPUs (AMD EPYC).", "Together these used 6.9 vCPU-hours."]}}